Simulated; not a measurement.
{"formula": "CeAgIBr4", "space_group": "C2/m", "property": "orbital make-up of the electronic states", "method": {"name": "r²SCAN+rVV10, with Löwdin's projections of the states", "program": "our DFT code", "known_error": "In our tests on 61 crystals, our DFT code and VASP agreed within 0.05 eV on a centre and 1 point on a share nine times in ten, but another choice of orbitals often changes a share by 10 to 60% of itself, and typically moves a centre by 0.1 eV, or by 0.3 for an early metal's d and 0.7 for a metal's p."}, "notes": ["Our DFT code projects the states on free atoms' orbitals, made orthogonal by Löwdin's method, and our own script averages over energy, so counts and shares are approximate.", "A shell's centre is the mean energy of the middle 80% of its filled states, over all its element's atoms, and its marks are the means around their 10% and 90% points. Its count includes its share of the bonds, so a formally empty shell has one too.", "Energies are from the valence-band top, and states are counted down to −12 eV, or −17 for Ce 5d, I 5p and Br 4p. A shell may have gaps between its marks, so its centre is a mean and needn't be a level. Weight in a distant band can pull a mark far out, and the centre too.", "The shares of the highest filled and the lowest empty state are means over any states that are degenerate with them. Those within 0.3 eV can differ, since a flatter band nearby can outweigh that state.", "The rest of the states lies in shells that aren't named, such as most elements' outer s, or in no orbital, as between the atoms. Most metals' empty p shells aren't projected on, so their neighbours' counts and shares take in part of that weight.", "The d shell of Ce is wide enough to take in part of the neighbours' states, so its weight in the filled states can be too high.", "These states are calculated without spin–orbit coupling, which would split Br 4p, Ce 4f and I 5p.", "The remaining notes are on the crystal's structure and ground state.", "r²SCAN leaves the 4f electron of trivalent Ce at the Fermi level, which can make an insulator a metal. A partly filled 4f shell has several states in r²SCAN, and a calculation can end in one that is up to 0.1 eV per atom above the lowest.", "r²SCAN+rVV10 puts Cu's and Ag's filled d levels too high, so such a compound's gap is typically 1 to 2 eV too narrow, and can close."], "caution": "The crystal's structure or ground state is in some doubt; see the notes after the results.", "values": {"filled_shells": {"Ag 4d": {"electrons_per_atom": 9.9, "centre_eV": -2.15, "lower_mark_eV": -3.4, "upper_mark_eV": -0.6}, "Ce 5d": {"electrons_per_atom": 2.0, "centre_eV": null, "lower_mark_eV": null, "upper_mark_eV": -1.0}, "Ce 4f": {"electrons_per_atom": 1.0, "centre_eV": -0.86, "lower_mark_eV": -2.0, "upper_mark_eV": -0.2}, "I 5p": {"electrons_per_atom": 5.1, "centre_eV": -1.3, "lower_mark_eV": -2.5, "upper_mark_eV": -0.3}, "Br 4p": {"electrons_per_atom": 5.3, "centre_eV": -1.85, "lower_mark_eV": -3.4, "upper_mark_eV": -0.5}}, "shares_within_0.3_eV_of_the_valence_band_top_percent": {"Br 4p": 48, "Ag 4d": 23, "I 5p": 18, "Ce 4f": 8, "Ce 5d": 2, "the rest": 2}, "shares_within_0.3_eV_of_the_conduction_band_bottom_percent": {"Ce 4f": 95, "Br 4p": 3, "I 5p": 1}, "shares_of_the_highest_filled_state_percent": {"Br 4p": 53, "Ag 4d": 28, "Ce 4f": 15, "I 5p": 2, "Ce 5d": 1, "the rest": 1}, "shares_of_the_lowest_empty_state_percent": {"Ce 4f": 100}}, "structure": {"cell": {"a": 9.68, "b": 9.298, "c": 11.545, "beta": 104.84}, "sites": [["Ag", "4i", 0.1021, 0, 0.3642], ["Ce", "4i", 0.4397, 0, 0.7932], ["I", "4i", 0.285, 0, 0.997], ["Br", "4i", 0.1802, 0, 0.6092], ["Br", "4i", 0.3867, 0, 0.3565], ["Br", "8j", 0.0533, 0.2058, 0.1897]], "relaxed_in": "r²SCAN+rVV10", "starting_structure": "a calculated one from the Alexandria database"}, "ground_state": {"method": "r²SCAN+rVV10", "program": "our DFT code", "energy_above_hull_meV_per_atom": 140, "magnetic_order": "none"}, "notes_on_the_results": {"notes": ["Part of Ce 5d lies far down, among the s bands, which pull its lower mark down to −12.6 eV, and can pull its centre too, which comes out at −3.15 eV, so neither is given as a value.", "The remaining notes are on the crystal's structure and ground state.", "The crystal's relaxation moved far from the starting structure.", "Its Ce comes out tetravalent, with no moment, which is doubtful in a compound without N, O, F or Cl: in our tests Ce was trivalent in all 30 such compounds that had a gap and a measured structure, though most of their formulas ask for that. So the real crystal, if it exists, may have moments on Ce, and then a narrower gap or none, whatever the method's usual error."]}, "run_times": {"this_property": ["Our DFT code, r²SCAN+rVV10 single point with density of states (14 atoms, 75 k-points, 405-point k-mesh for the density of states): 85 s on 16 vCPUs (Intel Xeon)."]}}